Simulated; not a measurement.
{"formula": "CaLaNi4In2", "space_group": "Pmm2", "property": "relaxed structure and formation energy", "method": {"name": "r²SCAN", "program": "dft", "known_error": "On alloys and other crystals with few anions or none in our tests, it missed measured formation enthalpies by 0.05 eV per atom and volumes by 1.5% on average. Its competing phases and elements may have used any of our builds. Put on one zero, their energies agreed within 0.13 meV per atom in nine of ten, but about one magnetic run in fifty ended in another state."}, "notes": ["A learned potential took the relaxation's first steps, and DFT finished it. No distortion of lower symmetry was looked for, except any that an order of spins or orbitals brings, so the crystal may be unstable against one.", "The hull is built from a list of measured and predicted phases of these elements, in the same method. Most of those were relaxed by a learned potential and then loosely by DFT, which in a few left the potential's cell as it was.", "In our tests the cohesive energies of 22 transition metals missed by 0.4 eV per atom on average, and a compound carries its elements' errors in proportion.", "The states at the Fermi level are averaged over about 0.1 eV.", "A label such as Ni1 counts that element's sites, in the structure's order.", "Our list of phases has no other structure of this formula, so none was compared."], "structure": {"cell": {"a": 4.065, "b": 5.183, "c": 7.085}, "sites": [["Ca", "1a", 0, 0, 0], ["La", "1b", 0, 0.5, 0.4423], ["Ni", "1a", 0, 0, 0.6144], ["Ni", "1b", 0, 0.5, 0.8141], ["Ni", "2h", 0.5, 0.2453, 0.7151], ["In", "1c", 0.5, 0, 0.374], ["In", "1d", 0.5, 0.5, 0.0461]], "relaxed_in": "r²SCAN", "before_relaxation": {"source": "a calculated one from the Open Quantum Materials Database", "space_group": "Pmm2", "cell": {"a": 4.076, "b": 5.205, "c": 7.122}, "sites": [["Ca", "1a", 0, 0, 0], ["La", "1b", 0, 0.5, 0.4467], ["Ni", "1a", 0, 0, 0.6123], ["Ni", "1b", 0, 0.5, 0.8223], ["Ni", "2h", 0.5, 0.2464, 0.7177], ["In", "1c", 0.5, 0, 0.37], ["In", "1d", 0.5, 0.5, 0.0568]]}}, "values": {"formation_energy_eV_per_atom": -0.353, "energy_above_hull_meV_per_atom": 33, "cohesive_energy_eV_per_atom": 4.03, "band_gap_eV": 0.0, "states_at_fermi_level_per_eV_per_atom": 0.71, "unenhanced_sommerfeld_coefficient_mJ_per_K2_per_mol_of_atoms": 1.68, "density_g_per_cm3": 7.16, "volume_Å3_per_atom": 18.66, "magnetic_order": "none", "dimensions_of_bonding": 3, "is_polar": true, "nearest_neighbours_Å": {"Ni–Ni": 2.5, "Ni–In": 2.61, "La–Ni": 2.63, "Ca–Ni": 2.73}, "neighbours": {"Ca": "7 Ni (1 at 2.73, 2 at 2.91 and 4 at 3.13 Å) and 6 In (4 at 3.31 and 2 at 3.34 Å)", "La": "7 Ni (1 at 2.63, 2 at 2.86 and 4 at 3.10 Å) and 6 In (4 at 3.33 and 2 at 3.47 Å)", "Ni1": "6 Ni (4 at 2.50 and 2 at 2.95 Å), 2 In at 2.65 Å, 1 Ca at 2.73 Å and 2 La at 2.86 Å", "Ni2": "6 Ni (4 at 2.52 and 2 at 2.95 Å), 2 In at 2.61 Å, 1 La at 2.63 Å and 2 Ca at 2.91 Å", "Ni3": "6 Ni at 2.50 to 2.64 Å, 2 In at 2.69 and 2.73 Å, 2 La at 3.10 Å and 2 Ca at 3.13 Å [distorted icosahedron]", "In1": "4 Ni (2 at 2.65 and 2 at 2.73 Å), 4 La at 3.33 Å and 2 Ca at 3.34 Å", "In2": "4 Ni (2 at 2.61 and 2 at 2.69 Å), 4 Ca at 3.31 Å, 2 La at 3.47 Å and 2 In at 3.48 Å"}, "lowest_mixture_of_other_formulas": [{"formula": "LaNi5", "space_group": "P6/mmm", "share_of_atoms": 0.562, "formation_energy_eV_per_atom": -0.235, "structure_is_from": "the Materials Project"}, {"formula": "CaIn2", "space_group": "P6_3/mmc", "share_of_atoms": 0.281, "formation_energy_eV_per_atom": -0.594, "structure_is_from": "the Materials Project"}, {"formula": "LaNiIn", "space_group": "C2/m", "share_of_atoms": 0.094, "formation_energy_eV_per_atom": -0.543, "structure_is_from": "OQMD"}, {"formula": "CaIn", "space_group": "I4/mmm", "share_of_atoms": 0.062, "formation_energy_eV_per_atom": -0.586, "structure_is_from": "the Materials Project"}], "energy_above_that_mixture_meV_per_atom": 33}, "notes_on_the_results": {"notes": ["The formation energy is relative to fcc Ca, double hcp La, ferromagnetic fcc Ni and tetragonal In.", "No lower state came from starting with parallel or opposed spins. The first, coarse run had moments, which died in the relaxation."]}, "run_times": {"relaxation_and_ground_state": ["The learned potential PET-OMat, first guess at the structure, which DFT may not use (8 atoms): 8 s on 4 vCPUs (AMD EPYC).", "r²SCAN single point, 9 runs (8 atoms): from 12 s (224 k-points, light settings) to 44 s (224 k-points, spin-polarised, light settings) on 4 vCPUs (AMD EPYC), summing to 4.0 min.", "r²SCAN single point, 3 runs (16 atoms, spin-polarised, light settings): from 17 s to 26 s (both of those: 112 k-points) on 16 vCPUs (AMD EPYC), summing to 67 s.", "r²SCAN relaxation, 2 runs (8 atoms, 280 k-points, spin-polarised, 5 steps): 32 to 33 s each on 16 vCPUs (AMD EPYC).", "r²SCAN single point with band energies (8 atoms, 280 k-points, bands at 256 k-points): 14 s on 16 vCPUs (AMD EPYC).", "Together these used 55 vCPU-minutes."]}}